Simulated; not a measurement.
{"material": "InBi", "space_group": "P4/nmm (129)", "method": "Plane-wave PAW DFT in our DFT code, on a perfect, fully ordered crystal, which may really be disordered, or stable only at another pressure or temperature. The main method, r²SCAN, relaxed it at 0 K within its space group, and searched its primitive cell for a lower electronic or magnetic state. Its Fermi surface is in r²SCAN, PBEsol, LAK (the meta-GGA of Lebeda, Aschebrock and Kümmel), HSE06 and r²SCAN with spin–orbit coupling, all from that structure and any moments, with no further search. Spin–orbit coupling is left out unless it's named. The interpolated bands were cut into sheets at a row of energies, for a thermal mean at 295 K, and Chambers's formula was summed over the electrons' semiclassical orbits on them, without magnetic breakdown. Except in any section on phonons, the scattering isn't calculated. Every state is assumed to have either the same mean free path λ or the same relaxation time, whose size then cancels from the weak-field Hall coefficient. In PBEsol the sheets are the program's coarser ones, since the run with the usual ones failed. The Hall tensors for assumed scattering in PBEsol, at 295 K, and any bands' parts of them, come instead from further runs, in which our own code summed the weak-field limit of Chambers's formula over the sheets' triangles, with no orbits. Those sheets were cut at the usual accuracy, though in PBEsol without the program's optional refinement.", "definitions": "The Hall tensor R is that of E = (R B) × J, and is negative for electrons. Its mean is a third of its trace. The Hall density is 1/|eR|, from that mean, and counts the carriers only for a single round pocket. ρλ is the resistivity times an equal path, and its mean is that of the mean conductivity. The Hall mobility is the size of the mean R over the mean resistivity, so in an anisotropic metal it mixes directions. It's left out where the anisotropy is extreme, or puts it above the mobility for every choice of axes. The ballistic conductance is per area of the named plane. x lies along a, y in the plane of a and b, and z at right angles to both.", "tests": "Our tests, as shares of a Hall tensor's largest component (or of 0.5e-10 m³/C, if that is more), for assumed scattering: in the main method, finer meshes and sheets moved about 4,000 metals' tensors at 0 K by a median 0.3%, about one in 100 by over 10%, and the worst by 56%. Our own sum over the triangles stands in for the orbits where the usual sheets failed, where ρλ differs over tenfold between directions, or where the tensors at 0 and 295 K lie very far apart. In PBEsol, VASP with BoltzTraP2 repeated 131 cells of up to 8 atoms within a median 2.5% for equal paths and 5% for equal times, though a tenth were over about 20% off, and the worst 73%. The finer settings moved the mean transverse magnetoresistance at 100 T nm by a median 0.3% of itself and up to 20%, where it's over 0.001%. HSE06's k-mesh is twice as coarse as the others', and neither it nor the phonons' meshes were tested.", "lab_check": "Our Hall coefficients missed their lab check, which was fixed beforehand for equal paths. In 15 nonmagnetic compounds at room temperature, two of them silicides and none an aluminide, the main method's differed from the measured ones by a median 59%, with one sign wrong, and 5 of 14 elements' signs were wrong too. For equal times the compounds' differed by 57%, with no sign wrong. With the phonons' own scattering they differed by 39%, with no sign wrong, in the 14 that gave a value. Most of the measurements are of films or were read off figures, and three doubtful ones were left out. Other studies of three of our worst misses, which we looked for only afterwards, differ from those used by up to tenfold and lie nearer to ours, so these figures may overstate our errors up to twofold.", "series": ["The Bi–In system: Hall coefficients"], "doubts": ["Dispersion may matter to its structure, and was left out, so any weakly bound layers or chains may lie too far apart.", "Some of these results are doubtful; see the notes after them."], "with_the_phonons'_scattering": {"method": "The linearised Boltzmann equation was solved at 295 K, at each functional's own 0 K lattice and without spin–orbit coupling, with harmonic phonons and their couplings from density-functional perturbation theory. It leaves out thermal expansion, anharmonicity, defects and all other scattering. The mean free path is ρλ over the resistivity, averaged over three axes.", "by_method": {"r²SCAN": {"Hall_coefficient_1e-10_m3_C": {"field along a": -15.6, "field along c": -9.49, "mean": -13.5}, "resistivity_uohm_cm": {"along a": 41.1, "along c": 77.7, "mean": 48.8}, "mean_free_path_nm": 6.97, "Hall_mobility_cm2_V_s": 28.0, "cell_lengths_A": [4.858, 4.858, 5.361]}, "PBEsol": {"Hall_coefficient_1e-10_m3_C": {"field along a": 3.82, "field along c": -1.89, "mean": 1.92}, "resistivity_uohm_cm": {"along a": 23.8, "along c": 42.0, "mean": 27.8}, "mean_free_path_nm": 9.44, "Hall_mobility_cm2_V_s": 6.9, "cell_lengths_A": [4.881, 4.881, 4.916]}, "RPBE": {"Hall_coefficient_1e-10_m3_C": {"field along a": 1.39, "field along c": -0.05, "mean": 0.912}, "resistivity_uohm_cm": {"along a": 34.4, "along c": 62.5, "mean": 40.4}, "mean_free_path_nm": 7.21, "Hall_mobility_cm2_V_s": 2.3, "cell_lengths_A": [5.012, 5.012, 5.198]}}, "the_resistivity's_lab_check": "This method missed its lab check. At room temperature the main method differed from the measured phonon-limited resistivities of 10 compounds by a factor of 1.6 on average (7 too low). Studies of one compound can differ by 70%. It differed from 16 less certain values, most of which include defects' resistance, by a factor of 1.9 on average (15 too low).", "notes_on_the_results": {"doubts": ["With the phonons' scattering, the methods disagree on the mean Hall coefficient's sign."]}}, "Hall_coefficient_at_295_K_for_assumed_scattering_1e-10_m3_C": {"r²SCAN": {"equal_mean_free_paths": {"field along a": 2.22, "field along c": 10.8, "mean": 5.09}, "equal_relaxation_times": {"field along a": -9.04, "field along c": -4.8, "mean": -7.63}}, "PBEsol": {"equal_mean_free_paths": {"field along a": 3.31, "field along c": 10.8, "mean": 5.81}, "equal_relaxation_times": {"field along a": -4.28, "field along c": 2.81, "mean": -1.92}}, "LAK": {"equal_mean_free_paths": {"field along a": 2.21, "field along c": 9.8, "mean": 4.75}, "equal_relaxation_times": {"field along a": -7.5, "field along c": -5.74, "mean": -6.91}}, "HSE06": {"equal_mean_free_paths": {"field along a": 2.2, "field along c": 11.0, "mean": 5.14}, "equal_relaxation_times": {"field along a": -9.16, "field along c": -5.68, "mean": -8.0}}, "r²SCAN with spin–orbit coupling": {"equal_mean_free_paths": {"field along a": 117.0, "field along c": 25.7, "mean": 86.9}, "equal_relaxation_times": {"field along a": 39.1, "field along c": -0.129, "mean": 26.1}}}, "its_mean_for_equal_paths": {"sign": "All 5 methods with a value have it positive, though they share that assumption.", "range_across_methods_1e-10_m3_C": 82.2, "as_percent_of_their_mean_size": 380.0, "equal_times_give_the_opposite_sign_in": ["r²SCAN", "PBEsol", "LAK", "HSE06"]}, "by_band_in_r²SCAN_for_equal_paths": {"about": "The bands near the Fermi level, upwards in energy, but for those with next to no part. Two that a screw axis sticks together on a face of the zone count as one.", "bands": [{"percent_of_the_conductivity": 55.1, "part_of_the_mean_Hall_coefficient_1e-10_m3_C": 21.6}, {"percent_of_the_conductivity": 44.9, "part_of_the_mean_Hall_coefficient_1e-10_m3_C": -16.5}]}, "magnetoresistance": {"about": "The rise of the resistivity in a field, in % and to no finer than 0.001, for equal paths. It depends only on the field times the path. A mean is over fields and currents along x, y and z. These values have no lab check.", "transverse_mean": {"r²SCAN": {"100 T nm": 4.4, "1000 T nm": 120.0}, "PBEsol": {"100 T nm": 4.6, "1000 T nm": 130.0}, "LAK": {"100 T nm": 4.6, "1000 T nm": 110.0}, "HSE06": {"100 T nm": 4.3, "1000 T nm": 120.0}, "r²SCAN with spin–orbit coupling": {"100 T nm": 3.6, "1000 T nm": 120.0}}, "longitudinal_mean": {"r²SCAN": {"100 T nm": 2.2, "1000 T nm": 28.0}, "PBEsol": {"100 T nm": 2.3, "1000 T nm": 31.0}, "LAK": {"100 T nm": 2.4, "1000 T nm": 26.0}, "HSE06": {"100 T nm": 2.1, "1000 T nm": 27.0}, "r²SCAN with spin–orbit coupling": {"100 T nm": 0.69, "1000 T nm": 8.4}}, "in_r²SCAN_at_100_T_nm": {"field along x": {"current along x": 1.9, "current along y": 3.6, "current along z": 4.7}, "field along y": {"current along x": 3.6, "current along y": 1.9, "current along z": 4.7}, "field along z": {"current along x": 4.9, "current along y": 4.9, "current along z": 2.8}}}, "Fermi_surface": {"r²SCAN": {"rho_lambda_1e-16_ohm_m2": {"along a": 31.5, "along c": 43.9, "mean": 34.8}, "mean_speed_1e5_m_s": 7.69, "ballistic_conductance_1e15_S_m2": {"(001)": 0.173, "(100)": 0.214, "(110)": 0.231, "(101)": 0.207, "(111)": 0.227}}, "PBEsol": {"rho_lambda_1e-16_ohm_m2": {"along a": 28.4, "along c": 38.5, "mean": 31.1}, "mean_speed_1e5_m_s": 7.4, "ballistic_conductance_1e15_S_m2": {"(001)": 0.198, "(100)": 0.24, "(110)": 0.257, "(101)": 0.232, "(111)": 0.253}}, "LAK": {"rho_lambda_1e-16_ohm_m2": {"along a": 34.8, "along c": 49.9, "mean": 38.7}, "mean_speed_1e5_m_s": 7.61, "ballistic_conductance_1e15_S_m2": {"(001)": 0.152, "(100)": 0.194, "(110)": 0.207, "(101)": 0.186, "(111)": 0.204}}, "HSE06": {"rho_lambda_1e-16_ohm_m2": {"along a": 31.7, "along c": 44.5, "mean": 35.1}, "mean_speed_1e5_m_s": 8.49, "ballistic_conductance_1e15_S_m2": {"(001)": 0.171, "(100)": 0.213, "(110)": 0.23, "(101)": 0.205, "(111)": 0.226}}, "r²SCAN with spin–orbit coupling": {"rho_lambda_1e-16_ohm_m2": {"along a": 91.6, "along c": 165.0, "mean": 108.0}, "mean_speed_1e5_m_s": 5.73, "ballistic_conductance_1e15_S_m2": {"(001)": 0.0509, "(100)": 0.0722, "(110)": 0.0798, "(101)": 0.0659, "(111)": 0.0739}}}, "at_0_K": {"Hall_coefficient_1e-10_m3_C": {"r²SCAN": {"equal_mean_free_paths": {"field along a": 2.68, "field along c": 12.6, "mean": 5.99}, "equal_relaxation_times": {"field along a": -10.1, "field along c": -4.39, "mean": -8.21}}, "r²SCAN with spin–orbit coupling": {"equal_mean_free_paths": {"field along a": 135.0, "field along c": 32.9, "mean": 101.0}, "equal_relaxation_times": {"field along a": 48.5, "field along c": 2.23, "mean": 33.1}}}, "largest_change_of_a_component_with_finer_meshes_and_sheets_in_r²SCAN": {"equal_mean_free_paths": {"1e-10_m3_C": 0.01, "percent_of_the_largest_component": 0.1}, "equal_relaxation_times": {"1e-10_m3_C": 0.013, "percent_of_the_largest_component": 0.1}}}, "copper_calculated_likewise": {"Hall_coefficient_at_295_K_1e-10_m3_C": {"with_the_phonons'_scattering": {"r²SCAN": -0.399, "PBEsol": -0.389, "RPBE": -0.477}, "equal_mean_free_paths": {"r²SCAN": -0.357, "PBEsol": -0.358, "LAK": -0.35, "HSE06": -0.375}, "equal_relaxation_times": {"r²SCAN": -0.452, "PBEsol": -0.453, "LAK": -0.444, "HSE06": -0.472}}, "transverse_magnetoresistance_at_100_T_nm_percent": {"r²SCAN": 0.027, "PBEsol": 0.027, "LAK": 0.027, "HSE06": 0.028}}, "structure_in_r²SCAN": {"conventional_cell": {"lengths_A": [4.8584, 4.8584, 5.361], "angles_deg": [90.0, 90.0, 90.0]}, "primitive_vectors_A": [[4.8584, 0.0, 0.0], [0.0, 4.8584, 0.0], [0.0, 0.0, 5.361]], "fractional_sites": [["In", 0.0, 0.0, 0.0], ["In", 0.5, 0.5, 0.0], ["Bi", 0.5, 0.0, 0.354], ["Bi", 0.0, 0.5, 0.646]]}, "notes_on_the_results": {"doubts": ["The mean Hall coefficient's sign depends on the scattering: r²SCAN's for equal paths is the opposite of that for equal times and the phonons' own scattering in r²SCAN, and so may be wrong.", "In r²SCAN its bands' parts of the mean Hall coefficient for equal paths nearly cancel, so unequal scattering could change even its sign."]}, "run_times": ["r²SCAN relaxation of the crystal, with a search for lower electronic states, in our DFT code (4 atoms): 68 s on 16 vCPUs (AMD EPYC).", "r²SCAN Fermi sheets at 295 K, with their orbits in a magnetic field, in our DFT code (4 atoms): 232 s on 16 vCPUs (Intel Xeon).", "r²SCAN Fermi sheets at 0 K, with their orbits in a magnetic field, in our DFT code, 2 runs (4 atoms): 26 to 47 s each on 16 vCPUs (Intel Xeon).", "PBEsol Fermi sheets at 295 K, with their orbits in a magnetic field, in our DFT code, in which at least one calculation stopped for want of memory: 42 s on 16 vCPUs (Intel Xeon).", "PBEsol Fermi sheets at 295 K, with their orbits in a magnetic field, in our DFT code (4 atoms): 87 s on 16 vCPUs (Intel Xeon).", "LAK Fermi sheets at 295 K, with their orbits in a magnetic field, in our DFT code (4 atoms): 166 s on 16 vCPUs (Intel Xeon).", "HSE06 Fermi sheets at 295 K, with their orbits in a magnetic field, in our DFT code (4 atoms): 237 s on 16 vCPUs (Intel Xeon).", "r²SCAN with spin–orbit coupling Fermi sheets at 295 K, with their orbits in a magnetic field, in our DFT code (4 atoms): 40 s on 16 vCPUs (AMD EPYC).", "r²SCAN with spin–orbit coupling Fermi sheets at 0 K, with their orbits in a magnetic field, in our DFT code (4 atoms): 85 s on 16 vCPUs (Intel Xeon).", "r²SCAN phonons and their Hall coefficient, in our DFT code (4 atoms): 2,222 s on 32 vCPUs (Intel Xeon).", "PBEsol relaxation of the crystal, with a search for lower electronic states, in our DFT code (4 atoms): 46 s on 32 vCPUs (Intel Xeon).", "PBEsol phonons and their Hall coefficient, in our DFT code (4 atoms): 1,363 s on 32 vCPUs (Intel Xeon).", "RPBE relaxation of the crystal, with a search for lower electronic states, in our DFT code (4 atoms): 89 s on 32 vCPUs (Intel Xeon).", "RPBE phonons and their Hall coefficient, in our DFT code (4 atoms): 718 s on 32 vCPUs (Intel Xeon).", "PBEsol Fermi sheets at 295 K, for the sum over their triangles, in our DFT code (4 atoms): 17 s on 16 vCPUs (Intel Xeon)."]}